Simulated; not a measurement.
{"formula": "CuSO4·5H2O", "space_group": "P-1", "property": "relaxed structure and ground state", "method": {"name": "vdW-DF3-opt2", "program": "VASP 6.6.1", "in_general": "The crystal is relaxed with density functional theory in VASP, a plane-wave PAW code, using vdW-DF3-opt2, a nonlocal van der Waals functional, with spin. DFT starts from a learned potential's guess (PET-MAD or PET-OMat) where that lies near the starting structure, and from the starting structure too where the guess goes far. A few collinear magnetic orders are tried wherever a moment survives, and the relaxation keeps the starting symmetry unless such an order lowers it. All this is at 0 K, for perfectly ordered crystals, without zero-point energy, spin–orbit coupling or a Hubbard U. VASP gives the energies, forces and stresses, and our own optimiser moves the atoms and the cell, with the stress corrected for the finite cutoff."}, "values": {"volume_Å3_per_atom": 8.51, "density_g_per_cm3": 2.32, "formation_energy_eV_per_atom": -1.098, "band_gap_eV": 0.9, "least_direct_gap_eV": 0.97, "magnetic_order": "ferromagnetic", "net_spin_moment_μB_per_formula_unit": 1.0, "largest_atomic_spin_moment_μB": 0.69}, "structure": {"cell": {"a": 5.97, "b": 6.007, "c": 10.69, "alpha": 77.7, "beta": 82.37, "gamma": 73.11}, "sites": [["Cu", "1a", 0, 0, 0], ["Cu", "1g", 0, 0.5, 0.5], ["H", "2i", 0.071, 0.1998, 0.704], ["H", "2i", 0.1281, 0.3065, 0.0926], ["H", "2i", 0.1555, 0.6408, 0.8822], ["H", "2i", 0.2297, 0.7868, 0.512], ["H", "2i", 0.2377, 0.6074, 0.6479], ["H", "2i", 0.31, 0.8872, 0.3095], ["H", "2i", 0.3251, 0.175, 0.6239], ["H", "2i", 0.3436, 0.0903, 0.3733], ["H", "2i", 0.3307, 0.1901, 0.8713], ["H", "2i", 0.4226, 0.8988, 0.8868], ["S", "2i", 0.3885, 0.5015, 0.2173], ["O", "2i", 0.014, 0.7261, 0.9314], ["O", "2i", 0.136, 0.6959, 0.5774], ["O", "2i", 0.1513, 0.2076, 0.6169], ["O", "2i", 0.2204, 0.7416, 0.192], ["O", "2i", 0.2834, 0.0395, 0.8902], ["O", "2i", 0.346, 0.3819, 0.3515], ["O", "2i", 0.3716, 0.3545, 0.124], ["O", "2i", 0.3789, 0.915, 0.3821], ["O", "2i", 0.3649, 0.4688, 0.7993]], "relaxed_in": "vdW-DF3-opt2", "starting_structure": "a calculated one from the Materials Project", "before_relaxation": {"space_group": "P-1", "cell": {"a": 5.971, "b": 6.057, "c": 10.837, "alpha": 77.61, "beta": 82.36, "gamma": 72.98}, "sites": [["Cu", "1a", 0, 0, 0], ["Cu", "1g", 0, 0.5, 0.5], ["H", "2i", 0.0646, 0.2029, 0.7028], ["H", "2i", 0.1204, 0.3038, 0.0991], ["H", "2i", 0.1644, 0.6391, 0.8808], ["H", "2i", 0.2358, 0.7827, 0.5094], ["H", "2i", 0.2543, 0.6005, 0.6419], ["H", "2i", 0.3062, 0.9056, 0.3048], ["H", "2i", 0.3226, 0.1673, 0.6273], ["H", "2i", 0.3368, 0.1042, 0.3695], ["H", "2i", 0.3431, 0.1832, 0.8766], ["H", "2i", 0.4307, 0.8949, 0.8927], ["S", "2i", 0.3771, 0.5081, 0.215], ["O", "2i", 0.0192, 0.7419, 0.9169], ["O", "2i", 0.1484, 0.6884, 0.5745], ["O", "2i", 0.1497, 0.2063, 0.6179], ["O", "2i", 0.2046, 0.7436, 0.1898], ["O", "2i", 0.2965, 0.0344, 0.9039], ["O", "2i", 0.3361, 0.3913, 0.3482], ["O", "2i", 0.3619, 0.3593, 0.1246], ["O", "2i", 0.3739, 0.93, 0.3772], ["O", "2i", 0.3785, 0.4588, 0.8023]]}}, "measured": ["Measured at an unlisted temperature: a = 5.986 Å, b = 6.141 Å, c = 10.736 Å, α = 77.33°, β = 82.27° and γ = 72.57° (Bacon and Titterton, Zeitschrift für Kristallographie, 1975; COD 9008253). The relaxed volume is 2.5% smaller. In the measured cell, the relaxed fractional coordinates put every atom within 0.20 Å of its measured place."], "notes_on_the_results": {"notes": ["Relaxed CuSO₄·5H₂O: space group P-1, 42 atoms in the primitive cell, 8.51 Å³ per atom, 2.32 g/cm³", "Neighbours: Cu1 and Cu2 have 6 O (4 at 1.92 to 1.98 and 2 at 2.46 to 2.55 Å). H1, H5 and H6 have 1 O at 0.99 Å, and face 1 O at 1.81 to 1.92 Å (O–H···O 148 to 167°). H2, H3, H4, H7, H8, H9 and H10 have 1 O at 1.00 to 1.01 Å, and face 1 O at 1.65 to 1.74 Å (O–H···O 163 to 176°). S has 4 O (2 at 1.49, 1 at 1.50 and 1 at 1.52 Å). O1, O2, O3 and O5 have 2 H at 0.99 to 1.01 Å (108 to 112° apart) and 1 Cu at 1.92 to 1.98 Å. O4 and O6 have 1 S at 1.49 Å and 1 Cu at 2.46 to 2.55 Å (S–O–Cu 127 to 135°). O7 and O9 have 1 S at 1.50 to 1.52 Å. O8 has 2 H at 0.99 and 1.00 Å (106° apart).", "The strongest bonds, judged by their lengths, form separate CuH₈S₂O₁₂, CuO₄H₈ and H₂O groups, and the shortest contact between those is H–O at 1.65 Å. Between atoms other than H it is Cu–O at 2.55 Å.", "DFT ends in this structure both from the starting structure and from a learned potential's guess.", "Formation energy: −1.098 eV per atom, from fcc Cu (space group Fm-3m), H₂ molecules, orthorhombic S₈ (space group Fddd) and O₂ molecules.", "Magnetism: undecided, since a doubled cell would be over our limit of 80 atoms, and so spins that are one cell apart couldn't be opposed, as in Cu–Cu pairs at 5.97 Å and Cu–Cu pairs at 6.01 Å. The results here are for the lowest order that was found without doubling the cell, which is ferromagnetic, with a net moment of 1.00 μB per formula unit (μ₀M = 0.065 T). There too, the lowest states are too close to rank with confidence. The moments within atomic spheres, whose radii are about 0.4 of each atom's shortest bond and so grow with it, are Cu1 0.69, Cu2 0.67, O1 0.03, O2 0.04, O3 0.04, O5 0.03 μB.", "This is the lowest state found from three collinear starts. On the structure relaxed from parallel spins, rougher runs with fewer k-points give the states these energies in meV per Cu, by the share of Cu1–Cu2 pairs that are opposed: parallel, 0; all at 5.55 Å, +0.2; no moments, +302. With each relaxed and with the full k-points, the best other state lies 0.1 meV per Cu higher. In the list, the state at +302 is a metal.", "Band gap (vdW-DF3-opt2): 0.90 eV, from the top of the valence bands at Γ in the majority spin to the bottom of the conduction bands at the zone-boundary point k = (0.5, 0, 0) in the other. The least direct gap within one spin is 0.97 eV, at the zone-boundary point k = (0.5, 0, 0). Here k is in the reciprocal axes of the conventional cell."]}, "run_times": {"this_calculation": ["The learned potential PET-MAD, first guess at the structure, which DFT may not use (42 atoms): 33 s on 4 vCPUs (AMD EPYC).", "VASP, vdW-DF3-opt2 single point, 7 runs (42 atoms): from 2.8 min (32 k-points, spin-polarised, light settings) to 14 min (96 k-points, spin-polarised) on 32 vCPUs, summing to 46 min.", "The learned potential PET-OMat, finite-difference Hessian to precondition DFT's relaxation, 4 runs (42 atoms): 18 to 33 s each on 4 vCPUs, summing to 92 s.", "VASP, vdW-DF3-opt2 relaxation, 4 runs (42 atoms, spin-polarised): from 14 min (60 k-points, 3 steps) to 29 min (18 k-points, 10 steps) on 32 vCPUs, summing to 88 min.", "VASP, vdW-DF3-opt2 single point with band energies (42 atoms, 60 k-points, bands at 271 k-points, spin-polarised): 22 min on 32 vCPUs (Intel Xeon).", "Together these used 83 vCPU-hours."]}}